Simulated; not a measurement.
{"formula": "Ba3SrIn", "space_group": "C2/m", "property": "a calculation that gave no result", "of": {"calculation": "the analysis of the Fermi level", "settings": {"has_empty_d": true}}, "method": {"name": "the analysis of the Fermi level, for the crystal as relaxed in r²SCAN", "program": "dft"}, "caution": "The crystal's structure or ground state is in some doubt; see the notes after the results.", "structure": {"cell": {"a": 23.221, "b": 4.368, "c": 10.845, "beta": 105.06}, "sites": [["Ba", "4i", 0.0032, 0, 0.1785], ["Ba", "4i", 0.1765, 0, 0.8859], ["Ba", "4i", 0.1948, 0, 0.2984], ["Sr", "4i", 0.4068, 0, 0.459], ["In", "4i", 0.3936, 0, 0.9395]], "relaxed_in": "r²SCAN", "starting_structure": "a calculated one from the Alexandria database"}, "ground_state": {"method": "r²SCAN", "program": "dft", "energy_above_hull_meV_per_atom": 35, "magnetic_order": "antiferromagnetic"}, "notes_on_the_results": {"notes": ["The DFT code has no result, since this run didn't finish.", "The remaining notes are on the crystal's structure and ground state.", "Only some starts reach its moments, and DFT often gives such a metal moments that the real one lacks, so this one's may not be real."]}, "run_times": {"this_calculation": ["r²SCAN single point with density of states, 2 runs (20 atoms, 8×8×8 k-mesh, 15×15×15 k-mesh for the density of states, spin-polarised): 58 to 59 min each on 32 vCPUs (AMD EPYC).", "r²SCAN single point with density of states, out of memory (20 atoms, 13×13×13 k-mesh, 15×15×15 k-mesh for the density of states, spin-polarised): 92 s on 32 vCPUs (Intel Xeon).", "Together these used 63 vCPU-hours."]}}